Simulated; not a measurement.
{"formula": "MgRuNbO6", "space_group": "P4_2nm", "property": "relaxed structure and formation energy", "method": {"name": "r²SCAN", "program": "dft", "known_error": "On oxides and halides in our tests, it missed measured formation enthalpies by 0.07 eV per atom and volumes by 1% on average. Its competing phases and elements may have used one too. Put on one zero, their energies agreed within 0.13 meV per atom in nine of ten, but about one magnetic run in fifty ended in another state."}, "notes": ["A learned potential took the relaxation's first steps, and DFT finished it. No distortion of lower symmetry was looked for, except any that an order of spins or orbitals brings, so the crystal may be unstable against one.", "The hull is built from a list of measured and predicted phases of these elements, in the same method. Most of those were relaxed by a learned potential and then loosely by DFT, which in a few left the potential's cell as it was.", "In our tests the cohesive energies of 22 transition metals missed by 0.4 eV per atom on average, and a compound carries its elements' errors in proportion.", "A label such as O1 counts that element's sites, in the structure's order.", "The formation energy is relative to hcp Mg, hcp Ru, bcc Nb and O₂ molecules.", "Our list of phases has no other structure of this formula, so none was compared.", "Its gap is called direct or indirect in the zone of the magnetic cell, which is twice as large as the crystal's primitive cell and folds its bands.", "The calculation leaves out spin–orbit coupling, which is strong on Ru, and can change or remove the moments, and with them the order and any gap.", "r²SCAN can choose the wrong magnetic order, or give one to a crystal that really has none."], "caution": "Some of these results are doubtful; see the notes after them.", "structure": {"cell": {"a": 4.684, "c": 9.078}, "sites": [["Mg", "2a", 0, 0, 0], ["Ru", "2a", 0, 0, 0.3308], ["Nb", "2a", 0, 0, 0.6688], ["O", "4c", 0.1883, 0.1883, 0.4953], ["O", "4c", 0.1985, 0.1985, 0.1753], ["O", "4c", 0.2051, 0.2051, 0.823]], "relaxed_in": "r²SCAN", "before_relaxation": {"source": "a calculated one from the Alexandria database", "space_group": "P4_2nm", "cell": {"a": 4.762, "c": 9.185}, "sites": [["Mg", "2a", 0, 0, 0], ["Ru", "2a", 0, 0, 0.3306], ["Nb", "2a", 0, 0, 0.6699], ["O", "4c", 0.1884, 0.1884, 0.4942], ["O", "4c", 0.1976, 0.1976, 0.1739], ["O", "4c", 0.2048, 0.2048, 0.8222]]}}, "values": {"formation_energy_eV_per_atom": -2.217, "energy_above_hull_meV_per_atom": 44, "cohesive_energy_eV_per_atom": 5.72, "band_gap_eV": 1.16, "gap_is_direct": false, "least_direct_gap_eV": 1.19, "density_g_per_cm3": 5.24, "volume_Å3_per_atom": 11.07, "magnetic_order": "antiferromagnetic", "kind_of_order_is_decided_in_this_method": true, "net_moment_μB_per_formula_unit": 0.0, "dimensions_of_bonding": 3, "is_polar": true, "nearest_neighbours_Å": {"Ru–O": 1.93, "Nb–O": 1.95, "Mg–O": 2.06}, "neighbours": {"Mg": "6 O (2 at 2.06, 2 at 2.07 and 2 at 2.10 Å) [MgO₆ octahedron, angles 79 to 100°]", "Ru": "6 O (2 at 1.93, 2 at 1.95 and 2 at 1.96 Å) [RuO₆ octahedron, angles 80 to 97°]", "Nb": "6 O (2 at 1.95, 2 at 2.00 and 2 at 2.01 Å) [NbO₆ octahedron, angles 77 to 97°]", "O1": "1 Ru at 1.95 Å, 1 Nb at 2.01 Å and 1 Mg at 2.07 Å", "O2": "1 Ru at 1.93 Å, 1 Nb at 2.00 Å and 1 Mg at 2.06 Å", "O3": "1 Nb at 1.95 Å, 1 Ru at 1.96 Å and 1 Mg at 2.10 Å"}, "shortest_distances_of_other_pairs_Å": {"Mg–Ru": 3.0, "Mg–Nb": 3.01, "Ru–Nb": 3.07}, "lowest_mixture_of_other_formulas": [{"formula": "MgNb2O6", "space_group": "Pbcn", "share_of_atoms": 0.5, "formation_energy_eV_per_atom": -2.993, "structure_is_from": "the Materials Project"}, {"formula": "MgRu2O6", "space_group": "P4_2/mnm", "share_of_atoms": 0.5, "formation_energy_eV_per_atom": -1.529, "structure_is_from": "OQMD"}], "energy_above_that_mixture_meV_per_atom": 44}, "notes_on_the_results": {"notes": ["Through its 6 O, Mg shares edges with 1 Ru and 1 Nb, and corners with 4 Ru and 4 Nb. Through its 6 O, Ru shares edges with 1 Mg and 1 Nb, and corners with 4 Mg and 4 Nb. Through its 6 O, Nb shares edges with 1 Mg and 1 Ru, and corners with 4 Mg and 4 Ru.", "Without a U, the gap in r²SCAN of a compound with moments on an open d shell can be several times too narrow."]}, "run_times": {"relaxation_and_ground_state": ["The learned potential PET-MAD, first guess at the structure, which DFT may not use (18 atoms): 14 s on 4 vCPUs (AMD EPYC).", "r²SCAN single point, 8 runs (18 atoms): from 14 s (100 k-points, light settings) to 36 s (150 k-points, spin-polarised, light settings) on 4 vCPUs (AMD EPYC), summing to 3.5 min.", "r²SCAN single point, 8 runs (spin-polarised): from 17 s (36 atoms, 75 k-points, light settings) to 37 s (36 atoms, 100 k-points) on 16 vCPUs (AMD EPYC), summing to 3.3 min.", "r²SCAN relaxation, 3 runs (spin-polarised): from 23 s (36 atoms, 32 k-points, 6 steps) to 34 s (36 atoms, 36 k-points, 7 steps) on 16 vCPUs (AMD EPYC), summing to 82 s.", "r²SCAN single point with band energies, 2 runs (36 atoms, 100 k-points, spin-polarised): 28 s (bands at 11 k-points) and 46 s (bands at 40 k-points) on 16 vCPUs (AMD EPYC).", "Together these used 1.8 vCPU-hours."]}}